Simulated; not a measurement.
{"formula": "C19H14O2", "space_group": "P-1", "property": "spin–orbit splittings at the band edges", "method": {"name": "r²SCAN with spin–orbit coupling", "program": "dft", "known_error": "In our tests on 11 semiconductors with no atom heavier than tellurium, r²SCAN's split-off energies were typically 5% under the measured ones (in Carrier and Wei, arXiv:cond-mat/0403409), while its gaps are usually too narrow, and its spin splittings have had only one test against measurement (Sakano et al., arXiv:1205.3005)."}, "notes": ["The bands, and so the gap, were made self-consistent with spin–orbit coupling, with no atom moved.", "The crystal has an inversion, which with time reversal keeps every level twofold, so no band's spins are split.", "Coordinates of k are in the reciprocal axes of the conventional cell.", "The remaining notes are on the crystal's structure and ground state.", "In a crystal of molecules, the gap in r²SCAN+rVV10 was typically 35 to 45% narrower than by G₀W₀ in our tests."], "structure": {"cell": {"a": 8.564, "b": 8.692, "c": 10.087, "alpha": 82.07, "beta": 72.11, "gamma": 66.39}, "sites": [["C", "2i", 0.023, 0.2528, 0.2929], ["C", "2i", 0.0551, 0.3825, 0.3303], ["C", "2i", 0.0683, 0.1446, 0.7804], ["C", "2i", 0.1093, 0.1462, 0.6361], ["C", "2i", 0.1612, 0.1229, 0.2109], ["C", "2i", 0.1769, 0.0176, 0.85], ["C", "2i", 0.2268, 0.3807, 0.2867], ["C", "2i", 0.2605, 0.0206, 0.5606], ["C", "2i", 0.291, 0.3978, 0.8361], ["C", "2i", 0.2979, 0.5428, 0.872], ["C", "2i", 0.3269, 0.8906, 0.7749], ["C", "2i", 0.3299, 0.1256, 0.1655], ["C", "2i", 0.3683, 0.8932, 0.6297], ["C", "2i", 0.3659, 0.2545, 0.2021], ["C", "2i", 0.4063, 0.5309, 0.2774], ["C", "2i", 0.4121, 0.6758, 0.3165], ["C", "2i", 0.4358, 0.2896, 0.7394], ["C", "2i", 0.4475, 0.7478, 0.8475], ["C", "2i", 0.4483, 0.5822, 0.8148], ["H", "2i", 0.0509, 0.7589, 0.1606], ["H", "2i", 0.0503, 0.5151, 0.6063], ["H", "2i", 0.024, 0.2441, 0.5825], ["H", "2i", 0.1098, 0.7477, 0.6721], ["H", "2i", 0.138, 0.0193, 0.1839], ["H", "2i", 0.1455, 0.0168, 0.9623], ["H", "2i", 0.1731, 0.3695, 0.8814], ["H", "2i", 0.1846, 0.6303, 0.9441], ["H", "2i", 0.2933, 0.0232, 0.4478], ["H", "2i", 0.2957, 0.7601, 0.3886], ["H", "2i", 0.4377, 0.0246, 0.1023], ["H", "2i", 0.43, 0.1771, 0.7098], ["H", "2i", 0.4599, 0.6982, 0.0391], ["H", "2i", 0.4857, 0.7953, 0.5703], ["O", "2i", 0.2496, 0.5086, 0.3345], ["O", "2i", 0.3757, 0.779, 0.9934]], "relaxed_in": "r²SCAN+rVV10", "starting_structure": "a measured one from the Crystallography Open Database"}, "values": {"r²SCAN_gap_without_the_coupling_eV": 3.52, "r²SCAN_gap_with_the_coupling_eV": 3.52, "valence_top_at": "near k = (0.33, 0.33, −0.29)", "conduction_bottom_at": "zone-boundary point k = (0, 0, 0.5)", "valence_spin_splitting_meV": 0, "valence_spin_splitting_coefficient_α_eV_Å": 0, "conduction_spin_splitting_meV": 0, "conduction_spin_splitting_coefficient_α_eV_Å": 0}, "ground_state": {"method": "r²SCAN+rVV10", "program": "dft", "energy_above_hull_meV_per_atom": 195, "magnetic_order": "none"}, "notes_on_the_results": {"notes": ["Without the coupling, neither edge is a threefold level that lies clear of the other bands, so no split-off energy is given.", "The remaining notes are on the crystal's structure and ground state.", "Its volume ends 7% smaller than in the measured structure from which it began. The calculation leaves out thermal and zero-point expansion."]}, "run_times": {"this_property": ["r²SCAN single point, 2 runs (70 atoms): 7 s (18 k-points) and 18 s (75 k-points) on 16 vCPUs (AMD EPYC).", "r²SCAN single point with band energies, 3 runs (70 atoms, 18 k-points): from 13 s (bands at 22 k-points) to 16 s (bands at 66 k-points) on 16 vCPUs (AMD EPYC), summing to 42 s.", "r²SCAN+SOC single point with band energies (70 atoms, 18 k-points, with a search for the band edges over many further k-points): 22 s on 16 vCPUs (AMD EPYC).", "Together these used 24 vCPU-minutes."]}}